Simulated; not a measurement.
{"formula": "TlBiS2", "space_group": "R-3m", "property": "doping limits", "method": {"name": "r²SCAN+rVV10 supercells of the charged native defects, at one k-point, corrected for their size, and set against HSE06's band edges", "program": "VASP 6.6.1, with our DFT code for the band edges and the permittivity, and pydefect 0.10.1 for the correction", "known_error": "Where two crystals' limits differed by 0.75 eV or more, the one with the lower value had reached the higher measured carrier density in 26 of 26 p-type pairs, mostly against three oxides, and 36 of 47 n-type ones, and in wide gaps the limits can be too hopeful by 0.7 eV or more."}, "notes": ["The limits are from vacancies of Tl, Bi and S; interstitial Tl, Bi and S; the antisites S on Tl, S on Bi, Tl on S, Bi on Tl, Tl on Bi and Bi on S. Net charges are in brackets, with any spin. With its electrons paired, each is taken at its usual charges, or, if it has none, at growing charges of both signs, up to one that is too great for it, and beyond 4 only as far as its ions' full charges lead. Unpaired electrons are tried where one of those states has a level for them. A listed state needn't be the defect's stable one anywhere in the gap, and at a high charge may include carriers that the host traps beside it. The supercell has 48 atoms, and its images lie 11.3 Å apart. There, at one mean-value k-point, away from Γ, VASP relaxed 45 defect structures with PBEsol, and then, with r²SCAN+rVV10, each defect's best at each charge that it held. A relaxation stops, often at its first step in the second functional, once it is predicted to gain under 4 meV more in the first or 8 meV in the second, and that gain is counted. One that runs out of steps may have up to 50 meV left. The size correction (after Kumagai and Oba) uses a static permittivity of 63 to 101 by axis.", "A limit is the Fermi level at which the first of these native defects costs nothing, and says nothing of whether a dopant dissolves or is shallow.", "The remaining notes are on the crystal's structure and ground state.", "The ground state's two gaps alone don't show whether spin–orbit coupling has inverted the bands.", "Without spin–orbit coupling, the gap in r²SCAN+rVV10 of a compound of Pb, Bi or Po can be far wider than the real one, as it is in PbTe and Bi₂Te₃.", "With spin–orbit coupling a gap in r²SCAN+rVV10 is usually too narrow, unless the bands are inverted, so it needn't be nearer the real one than the gap without."], "values": {"host_band_gap_eV": 0.83, "p_type_limit_above_valence_band_eV": -0.27, "n_type_limit_below_conduction_band_eV": -0.16, "growth_for_these_limits": "the best for each doping"}, "structure": {"cell": {"a": 4.095, "c": 22.098}, "sites": [["Tl", "3a", 0, 0, 0], ["Bi", "3b", 0, 0, 0.5], ["S", "6c", 0, 0, 0.2376]], "relaxed_in": "r²SCAN+rVV10", "starting_structure": "a measured one from the Crystallography Open Database"}, "ground_state": {"method": "r²SCAN+rVV10", "program": "our DFT code", "energy_above_hull_meV_per_atom": 0, "magnetic_order": "none"}, "notes_on_the_results": {"notes": ["Aligned by the mean electrostatic potential, HSE06's valence-band top lies 0.15 eV below r²SCAN+rVV10's, and its conduction-band bottom 0.07 eV above r²SCAN+rVV10's, whose gap is 0.61 eV with the supercell's settings. These values leave out spin–orbit coupling, which narrows the ground state's gap by 0.52 eV. The chemical potentials are bounded by the crystal's competing phases, calculated in our DFT code with r²SCAN+rVV10 at 0 K. Any lower form of its own formula is ignored.", "p-type limit: −0.27 eV, counted from the valence-band top into the gap, and so inside the band. Only with the Fermi level there would Bi on Tl (2+) cost nothing. By HSE06's edges that is too near the edge to tell whether p-type doping is hindered. This is in the growth that favours p-type doping most, with chemical potentials, counted from the elements at 0 K, of −0.69 eV for Tl, −1.32 eV for Bi and 0.00 eV for S, in equilibrium with elemental S and solid Tl₄Bi₂S₅ from the Materials Project.", "In that growth, with the Fermi level at the valence-band top, the formation energies, in the order in which the donors would pin it, are 0.54 eV for Bi on Tl (2+), 0.93 eV for the S vacancy (2+), 1.54 eV for Tl on S (3+), 2.02 eV for interstitial Tl (3+), 2.05 eV for S on Tl (3+), 2.17 eV for interstitial Bi (3+), 3.66 eV for interstitial Bi (5+), 1.52 eV for S on Tl (2+, spin 1/2), 3.18 eV for interstitial Bi (4+, spin 1/2), 1.72 eV for interstitial Tl (2+, spin 1/2), 2.26 eV for Tl on S (2+, spin 1/2), 1.20 eV for S on Bi (+), 2.59 eV for interstitial Bi (2+, spin 1/2), 1.30 eV for S on Tl (+), 1.41 eV for interstitial Tl (+), 1.56 eV for the S vacancy (+, spin 1/2) and 2.90 eV for Tl on S (+). Where a defect costs more at a greater charge, by these energies it never takes that charge with the Fermi level in the gap. Bi on Tl (2+) has 6 S at 2.86 to 2.96 Å, where Tl had 6 S at 3.17 Å.", "n-type limit: −0.16 eV, counted from the conduction-band bottom into the gap, and so inside the band. Only with the Fermi level there would the Tl vacancy (−) and Tl on Bi (2−) cost nothing. By HSE06's edges that is too near the edge to tell whether n-type doping is hindered. This is in the growth that favours n-type doping most, with chemical potentials, counted from the elements at 0 K, of −0.40 eV for Tl, 0.00 eV for Bi and −0.80 eV for S, in equilibrium with elemental Bi.", "In that growth, with the Fermi level at the conduction-band bottom, the formation energies, in the order in which the acceptors would pin it, are 0.16 eV for the Tl vacancy (−), 0.32 eV for Tl on Bi (2−), 0.55 eV for the Bi vacancy (3−), 0.74 eV for Bi on S (−), 2.46 eV for Tl on S (3−), 0.93 eV for Tl on Bi (−, spin 1/2), 1.86 eV for interstitial S (2−), 1.90 eV for the S vacancy (2−), 2.49 eV for Tl on S (2−, spin 1/2), 1.55 eV for the S vacancy (−, spin 1/2), 2.17 eV for interstitial S (−, spin 1/2) and 2.43 eV for Tl on S (−). Where a defect costs more at a greater charge, by these energies it never takes that charge with the Fermi level in the gap. Around the Tl vacancy (−), its 6 nearest S (at first 3.17 Å away) move by under 0.05 Å on average.", "Bi on Tl (4+) and Bi on Tl (3+) are left out, since each doesn't hold that charge here, and takes electrons from the valence band or from distant atoms. Whether a defect holds a charge was tested only in PBEsol or r²SCAN, so a state that is left out might be held with the Fermi level between r²SCAN's band edge and HSE06's. The p-type limit lies beyond r²SCAN's own band edge, so such a state could pin the Fermi level sooner. A hole or an electron in a wide orbital that is made of a band's own states is taken to move with that band's edge from r²SCAN to HSE06. The formation energies above include that change, which is 0.31 eV for interstitial Tl (3+), 0.15 eV for interstitial Tl (2+, spin 1/2), 0.31 eV for interstitial Bi (5+), 0.15 eV for interstitial Bi (4+, spin 1/2), 0.31 eV for S on Tl (3+), 0.15 eV for S on Tl (2+, spin 1/2), 0.14 eV for the S vacancy (2−) and 0.07 eV for the S vacancy (−, spin 1/2)."]}, "run_times": {"this_property": ["Our DFT code, r²SCAN single point, 2 runs (4 atoms): 3 s (100 k-points) and 3 s (392 k-points) on 4 vCPUs (AMD EPYC).", "Our DFT code, r²SCAN single point with band energies, 2 runs (4 atoms, 256 k-points): 3 s (bands at 14 k-points) and 5 s (bands at 150 k-points) on 4 vCPUs (AMD EPYC).", "Our DFT code, HSE06 single point with band energies (4 atoms, 196 k-points, bands at 1 k-point): 44 s on 16 vCPUs (Intel Xeon).", "Our DFT code, r²SCAN single point with band energies (4 atoms, 196 k-points, bands at 4 k-points): 7 s on 4 vCPUs (Intel Xeon).", "Our DFT code, r²SCAN DFPT Γ-point phonons, permittivity and Born charges with their ground state (4 atoms, 392 k-points, further k-points of its own for the field's response): 30 s on 16 vCPUs (Intel Xeon).", "Our DFT code, r²SCAN DFPT Γ-point phonons with their ground state (4 atoms, 1,728 k-points): 38 s on 16 vCPUs (Intel Xeon).", "pydefect, finite-size charge corrections, 75 runs: 2 to 3 s each on 4 vCPUs, summing to 2.9 min.", "Its runs, timed or not, include those on the perfect crystal, and any on an element, but not those behind its hull of competing phases."]}}